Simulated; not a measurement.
{"formula": "Li2IrCuH6", "space_group": "P-3m1", "property": "orbital make-up of the electronic states", "method": {"name": "r²SCAN, with Löwdin's projections of the states", "program": "our DFT code", "known_error": "In our tests on 61 crystals, our DFT code and VASP agreed within 0.05 eV on a centre and 1 point on a share nine times in ten, but another choice of orbitals often changes a share by 10 to 60% of itself, and typically moves a centre by 0.1 eV, or by 0.3 for an early metal's d and 0.7 for a metal's p."}, "notes": ["Our DFT code projects the states on free atoms' orbitals, made orthogonal by Löwdin's method, and our own script averages over energy, so counts and shares are approximate.", "A shell's centre is the mean energy of the middle 80% of its filled states, over all its element's atoms, and its marks are the means around their 10% and 90% points. Its count includes its share of the bonds, so a formally empty shell has one too.", "Energies are from the valence-band top, and states are counted down to −12 eV. A shell may have gaps between its marks, so its centre is a mean and needn't be a level. Weight in a distant band can pull a mark far out, and the centre too.", "The shares of the highest filled and the lowest empty state are means over any states that are degenerate with them. Those within 0.3 eV can differ, since a flatter band nearby can outweigh that state.", "The rest of the states lies in shells that aren't named, such as most elements' outer s, or in no orbital, as between the atoms. Most metals' empty p shells aren't projected on, so their neighbours' counts and shares take in part of that weight.", "These states are calculated without spin–orbit coupling, which would split Ir 5d.", "The remaining notes are on the crystal's structure and ground state.", "The gap in r²SCAN is typically 20 to 30% too narrow, by our tests.", "With spin–orbit coupling a gap in r²SCAN is usually too narrow, so it needn't be nearer the real one than the gap without."], "values": {"filled_shells": {"Ir 5d": {"electrons_per_atom": 8.2, "centre_eV": -3.73, "lower_mark_eV": -6.7, "upper_mark_eV": -1.8}, "Cu 3d": {"electrons_per_atom": 9.8, "centre_eV": -1.47, "lower_mark_eV": -3.4, "upper_mark_eV": -0.7}, "H 1s": {"electrons_per_atom": 1.3, "centre_eV": -5.01, "lower_mark_eV": -7.9, "upper_mark_eV": -2.3}}, "shares_within_0.3_eV_of_the_valence_band_top_percent": {"Cu 3d": 56, "H 1s": 38, "Ir 5d": 2, "the rest": 4}, "shares_within_0.3_eV_of_the_conduction_band_bottom_percent": {"H 1s": 36, "Ir 5d": 31, "the rest": 33}, "shares_of_the_highest_filled_state_percent": {"Cu 3d": 53, "H 1s": 44, "the rest": 3}, "shares_of_the_lowest_empty_state_percent": {"H 1s": 36, "Ir 5d": 33, "the rest": 31}}, "structure": {"cell": {"a": 4.747, "c": 4.967}, "sites": [["Li", "2d", "1/3", "2/3", 0.1105], ["Ir", "1a", 0, 0, 0], ["Cu", "1b", 0, 0, 0.5], ["H", "6i", 0.1608, 0.8392, 0.7934]], "relaxed_in": "r²SCAN", "starting_structure": "a calculated one from the Alexandria database"}, "ground_state": {"method": "r²SCAN", "program": "our DFT code", "energy_above_hull_meV_per_atom": 39, "magnetic_order": "none"}, "run_times": {"this_property": ["Our DFT code, r²SCAN single point with density of states (10 atoms, 180 k-points, 2,156-point k-mesh for the density of states): 8 s on 16 vCPUs (Intel Xeon)."]}}